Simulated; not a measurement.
{"formula": "Gd2CuO4", "space_group": "I4/mmm", "property": "magnetic moments under pressure", "method": {"name": "r²SCAN, from cells of slightly less and more volume with the shape and atoms relaxed, at 0 K", "program": "dft", "known_error": "In our tests of r²SCAN on three strongly magnetic metals, the net moment's fall with pressure was within 12% of the measured one in two of them, but three times too small in YFe₂, and in 29 crystals whose d ln m/d ln V was 1 or more, another meta-GGA found no magnetic order in half, and typically differed by a factor of two in the rest."}, "notes": ["The remaining notes are on the crystal's structure and ground state.", "A real form can lie above another if it is made at high pressure or temperature. DFT can also misrank two forms, as r²SCAN puts rutile above anatase, and hcp Co above bcc.", "Without a U, r²SCAN can turn an insulating oxide or halide with moments into a metal.", "r²SCAN can choose the wrong magnetic order in a metal."], "caution": "The crystal's structure or ground state is in some doubt; see the notes after the results.", "structure": {"cell": {"a": 3.878, "c": 11.874}, "sites": [["Gd", "4e", 0, 0, 0.3499], ["Cu", "2a", 0, 0, 0], ["O", "4c", 0, 0.5, 0], ["O", "4d", 0, 0.5, 0.25]], "relaxed_in": "r²SCAN", "starting_structure": "a calculated one from the Materials Project"}, "values": {"hydrostatic_bulk_modulus_GPa": 153}, "ground_state": {"method": "r²SCAN", "program": "dft", "energy_above_hull_meV_per_atom": 9, "magnetic_order": "antiferromagnetic"}, "notes_on_the_results": {"notes": ["With 2% less and more volume (steps of 0.02 in ln V), and the shape and atoms relaxed, in the same magnetic order, the pressure changes by +3.20 and −2.93 GPa, which is a bulk modulus of 153 GPa. Each 1% of volume changes a by 0.27% and c by 0.47%.", "The integral of the spin density's size, which is 2.01 μB per atom, changes by −0.05% when squeezed and by +0.05% when stretched, so d ln m/d ln V is 0.02.", "The remaining notes are on the crystal's structure and ground state.", "Another structure of this formula, one from the Materials Project in space group Cmce, lies 9 meV per atom below the crystal."]}, "run_times": {"this_property": ["r²SCAN relaxation in a fixed cell, 5 runs (7 atoms, 972 k-points, spin-polarised): from 23 s (1 step) to 87 s (3 steps) on 16 vCPUs, summing to 5.3 min."]}}